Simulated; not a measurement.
{"film": "amorphous In–Si–Zn oxide (In:Si:Zn = 3:1:2)", "defect": "an oxygen vacancy", "series": "Oxygen vacancies in amorphous In–Si–Zn oxide (In:Si:Zn = 3:1:2), from site to site", "method": "Plane-wave PAW DFT in our DFT code, at the one k-point (¼, ¼, ¼) and at the film's own fixed lattice. r²SCAN found the structures, with the middle of a smooth cutoff at 330 eV in the searches and then at 540 eV. HSE06, DD-PBE0 and HISS are single points at those structures, at 510 eV. DD-PBE0 has 1/ε∞ = 0.282 of exact exchange, by the film's calculated ε∞, and HISS is a double range-separated hybrid. An even number of electrons was relaxed without spin, and then tested for a lower magnetic state in r²SCAN, but in the hybrids only at saddles with a narrow gap. \"HSE06, relaxed\" is no single point, but has each structure converged again in HSE06. At each charge DFT relaxed starting structures about the site, and for a full shell that stayed there a learned potential proposed more. The lowest form at the site was taken, which needn't be the lowest in the cell. Where hops were searched, it then settled, step by step, into any lower minimum that it reaches with its electrons kept, either over less than 0.2 eV or, if that minimum is no hop away, by a way no higher than its lowest hop. Values are for the settled form unless they say otherwise. A vacancy lies at that O site of the perfect film which is left over when all O are matched to those by the least movement, so it can move while trapped electrons stay on some of the same metals. An ionised one often settles at another site, and its main level then includes that move. Annealing, which wasn't done, would let an ionised one find lower sites and the glass close up further about it, and so raise its levels. Where no other start held two electrons, some moved metals or an O by 1 to 3 Å to make room for them, and how fast such a form arises is unknown. A formation energy has the Fermi level at the conduction edge, counts O from ½O₂ and H from ½H₂ at rest, and has Kumagai and Oba's correction for a charge's images. A level (q/q′) is the Fermi level at which those charges tie. Levels are counted from the same method's conduction edge in the perfect cell, with its atoms at rest, so a negative one is in the gap and a positive one in the band. That edge is at Γ, from a 2×2×2 mesh. Electrons that spread over more than a quarter of the atoms are the band's, and give no value. Atoms' shares and charges, lengths and harmonic wavenumbers are r²SCAN's. A free energy adds the ideal gas and three modes for each atom that comes or goes, and no other change in the film's vibrations or edges. To see whether the glass itself had relaxed, each full shell's form was undone, with any missing O put back in the best of up to 25 holes. A form one hop away wasn't, and may include such a gain. It's the end of one of the lowest few hops, and others may end lower. A metal counts as bonded to O and to H within 2.65 and 2.45 Å for In, 2.15 and 1.95 Å for Si and 2.5 and 2.25 Å for Zn. A bond to O is broken or made if it passes that by 0.15 Å on both sides. Coordinates are in Å from the O, the vacant site, the H or the middle of two H.", "film's_making": "The film is modelled by 6 cubic and periodic cells of 145 atoms, with no surface and no hydrogen of their own. They're fully oxidised (In at +3, Si at +4, Zn at +2), so no cation dopes them, and they have no carriers. A learned potential cooled each from a melt, at 30 K/ps from 1,900 to 700 K, at no pressure. Its cations began mixed at random, and cells so small can't show whether they would separate. r²SCAN relaxed the cells to zero pressure, though a cube keeps a shear stress, mostly of 1 to 2 GPa, and aged them: it put a vacancy (neutral, and +2) or a proton at each O, or a hydride beside each metal atom, relaxed, undid that and relaxed again, and kept forms that were over 0.04 eV lower with no O–O or metal–metal bond. A wider search can still find lower ones. A sputtered or ALD film isn't made so, and its structure may differ.", "known_errors": "A random sample of defects was repeated, across some tens of amorphous oxides of In or Sn with various other cations. At the same structures, 34 r²SCAN levels differed in VASP by 0.03 eV, and 70 formation energies by 0.05 (root mean squares; 2 and 4% of the gap). From each method's conduction edge, 136 levels lay on average 0.53 eV higher in r²SCAN than in the RPA with G₀W₀'s edge, and 0.38 higher in HSE06 (20 and 14% of G₀W₀'s gap). DD-PBE0's and HISS's differed from the RPA's by 2 and 4% of it (root mean squares), though their gaps are 19 and 23% wider. None of those was a one-electron level, or that of a hydroxyl's own search. The following tests are of the same methods in amorphous In–Ga–Zn oxides, and not in this film. At 34 sites r²SCAN's search was repeated with twice the effort and another seed. Of their 60 forms, 49 kept their energy within 0.05 eV. Seven came out lower, by up to 0.4 eV (about 30% of r²SCAN's gap), and four higher, by up to 0.75. Forms in five compositions were relaxed again in cells eight times as large, in r²SCAN at the lower cutoff and with no new search. Some bare vacancies then gave their electrons to the band, and fell by 0.4 to 1.5 eV (30% of r²SCAN's gap or more), so the small cell can hold forms that a film wouldn't. They were all three neutral ones whose filled level lay within 0.3 eV of the conduction edge, three of 13 from there to 0.7, and seven of nine at +1 within 0.6, but none of 13 deeper forms. With electrons kept at the defect, 39 levels moved by 0.05 eV (root mean square; 4% of that gap), and 81 formation energies by 0.06, but 20 others, in which more than five atoms move over 0.5 Å, by 0.18 (15%). Where the ionised vacancy barely stays at its site, how far it settles depends on the search. ", "lab_check": "Nothing that this method gives for defects in this film has been checked against measurements. Against six measured amorphous oxides with Sn or Mg, HSE06's gaps were on average 31% too narrow, and HISS's and DD-PBE0's 12 and 15% off (root mean squares). What follows is of the same method in oxides of In, Ga and Zn alone. We found no measured thermodynamic level or formation energy of this defect in an amorphous film, so those and their trends with composition are unchecked. In crystalline ZnO, each method makes the vacancy deep, with no stable +1 charge, as is observed. Its filled level's depth there was 32% (1.0 eV) less than its absorption peak's energy in HSE06, which misses our bar of 0.8 eV, and 9 to 11% less in DD-PBE0 and HISS. With no bar set, 53 neutral vacancies' filled levels in amorphous InGaZnO₄ were compared with the mean optical depths of states in two sorts of transistor, which were put down to vacancies only by comparison with DFT. On average HSE06's were 17 and 31% too shallow, DD-PBE0's 36 and 13% too deep, and HISS's within 15%. HSE06's gap of amorphous InGaZnO₄ is 21% under measured ones, and DD-PBE0's and HISS's are 8 to 9% over.", "cell": {"atoms": "In30 Si10 Zn20 O85", "side_Å": 12.18, "film's_density_g/cm³": 5.81}, "site": "cell 1, site 136 (In3), an O that was chosen at random, apart from its cell's others", "that_O_in_the_perfect_film": {"its_metals_(and_how_many_O_each_has)": "In at 2.04 Å (6 O), In at 2.05 Å (6 O), In at 2.20 Å (7 O)", "Bader_charge_e": -1.29, "electron's_potential_energy_over_the_mean_at_O_eV": 1.0, "atoms_within_3.5_Å_xyz": "O 0.00 0.00 0.00; In 1.38 -1.14 -0.97; In -1.57 -0.60 1.17; In -0.89 1.85 -0.79; O -2.06 1.43 1.02; O -1.05 0.40 -2.52; Si -1.51 -1.10 -2.14; O -2.50 -1.09 -0.86; O 1.02 -2.56 0.78; O 1.06 2.52 -0.97; O 2.95 0.04 -0.13; O -0.32 -2.20 -2.02; O -0.51 -0.21 2.95; In 1.22 -1.24 2.58; O 1.85 0.08 -2.79; O 0.64 2.38 2.28"}, "cell's_gap_eV": {"r²SCAN": 1.55, "HSE06": 2.65, "DD-PBE0": 3.65, "HISS": 3.57, "HSE06, relaxed": 2.72}, "calculated_static_permittivity_in_the_correction": 13.3, "charges": [{"charge": "+2", "starting_structures": "28", "film's_change": {"furthest_move": "O by 1.75 Å", "move_over_0.5_Å": "4 O and 1 In", "bonds_broken": "3 In–O and 4 Zn–O", "bonds_made": "5 In–O and 2 Zn–O"}, "atoms_within_3.5_Å_xyz": "O 0.30 -1.83 0.82; In 1.35 -1.18 -1.03; In -1.55 -0.68 1.24; O -1.67 1.33 0.86; O -0.84 0.41 -2.25; O 1.04 2.20 -0.82; In -1.01 2.29 -0.95; O -2.44 -1.04 -0.76; Si -1.52 -1.05 -2.10; O 2.91 -0.12 -0.12; O -0.35 -2.17 -2.02; O -0.61 -0.06 3.04; In 1.14 -1.10 2.76; O 1.94 -0.10 -2.78; O 0.68 2.45 2.35", "formation_energy_eV": {"r²SCAN": 2.18, "HSE06": 2.44, "DD-PBE0": 3.36, "HISS": 3.6, "HSE06, relaxed": 2.5}, "of_which_the_images'_correction_in_r²SCAN_eV": 0.39}, {"charge": "+1", "starting_structures": "3, of which 3 gave electrons to the conduction band", "no_form": "r²SCAN found none here, and the hybrids weren't tried."}, {"charge": "0", "starting_structures": "37, of which 3 gave electrons to the conduction band", "trapped_electrons": {"of_the_highest_filled_level": "In with 5 O has 17% (and gains 0.51 e), In with 5 O has 17% (and gains 0.49 e)", "closest_of_those_metals": "In–In at 3.07 Å, against 3.68 in the perfect film"}, "film's_change": {"furthest_move": "In by 0.44 Å", "bonds_broken": "1 In–O", "bonds_made": "1 In–O"}, "atoms_within_3.5_Å_xyz": "In -1.25 -0.63 0.97; In 1.23 -1.02 -0.79; O -1.78 1.37 0.86; O -0.99 0.43 -2.37; In -1.03 2.25 -0.95; O 1.01 2.32 -0.83; Si -1.51 -1.09 -2.18; O -2.49 -1.12 -0.89; O 2.91 0.09 -0.04; O 1.06 -2.63 0.88; O -0.51 -0.16 2.95; O -0.33 -2.19 -2.10; In 1.24 -1.27 2.68; O 1.83 0.10 -2.73; O 0.67 2.37 2.33", "trapped_electrons'_Kohn–Sham_level_eV": {"r²SCAN": -0.22, "HSE06": -0.66, "DD-PBE0": -1.49, "HISS": -1.04, "HSE06, relaxed": -0.86}, "formation_energy_eV": {"r²SCAN": 2.84, "HSE06": 2.63, "DD-PBE0": 2.72, "HISS": 3.15, "HSE06, relaxed": 2.62}}], "level_(+2/0)_from_the_conduction_edge_eV": {"r²SCAN": 0.33, "HSE06": 0.1, "DD-PBE0": -0.32, "HISS": -0.23, "HSE06, relaxed": 0.06}, "stable_charge_at_the_conduction_edge,_before_any_hop": {"r²SCAN": "+2", "HSE06": "+2", "DD-PBE0": "0", "HISS": "0", "HSE06, relaxed": "+2"}, "those_methods_agree_on_it": false, "notes": ["At charge 0, in r²SCAN, the highest filled level lies over the conduction edge or within 0.3 eV of it, so in a larger cell the band may take its electrons.", "At charge 0, r²SCAN's search found a way under 0.2 eV high on which it gives electrons to the conduction band."], "note_on_the_runs": "A run of rough relaxations has up to four, with the time of all and the steps of the longest.", "run_times": ["rough r²SCAN relaxations of a search, in our DFT code, 31 runs (144 to 145 atoms): 72 to 1,778 s each on 4 vCPUs (AMD EPYC, AMD EPYC 9755, Intel Xeon).", "relaxations with a learned potential, and not DFT, 2 runs (144 atoms): 4 to 9 s each on one shared H100.", "r²SCAN relaxation and single point, in our DFT code, 4 runs (144 to 145 atoms): 111 to 447 s each on 8 vCPUs (AMD EPYC, AMD EPYC 9755, Intel Xeon).", "single points in HSE06, DD-PBE0, HISS, with the search for lower states, in our DFT code, 2 runs (144 to 145 atoms): 35 to 47 s each on one H100.", "HSE06 relaxation and single point, in our DFT code, 2 runs (144 to 145 atoms): 19 to 20 s each on one H100.", "single points in HSE06, DD-PBE0, HISS, with the search for lower states, in our DFT code (144 atoms): 1,140 s on 16 vCPUs (AMD EPYC).", "HSE06 relaxation and single point, in our DFT code (144 atoms): 388 s on 16 vCPUs (AMD EPYC).", "the molecule O₂ in each method, in our DFT code (2 atoms): 42 s on one H200.", "r²SCAN force constants by finite differences, in our DFT code (145 atoms): 294 s on 8 vCPUs (Intel Xeon).", "single points in r²SCAN, HSE06, DD-PBE0, HISS, with the search for lower states, in our DFT code (145 atoms): 98 s on one H100.", "single points in HSE06, with the search for lower states, in our DFT code (145 atoms): 28 s on one H100."]}